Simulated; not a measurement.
{"formula": "WAl4", "space_group": "Cm", "property": "relaxed structure and ground state", "method": {"name": "vdW-DF2", "program": "VASP 6.6.1", "in_general": "The crystal is relaxed with density functional theory in VASP, a plane-wave PAW code, using vdW-DF2, a nonlocal van der Waals functional, with spin. DFT starts from a learned potential's guess (PET-MAD or PET-OMat) where that lies near the starting structure, and from the starting structure too where the guess goes far. A few collinear magnetic orders are tried wherever a moment survives, and the relaxation keeps the starting symmetry unless such an order lowers it. All this is at 0 K, for perfectly ordered crystals, without zero-point energy, spin–orbit coupling or a Hubbard U. VASP gives the energies, forces and stresses, and our own optimiser moves the atoms and the cell, with the stress corrected for the finite cutoff."}, "values": {"volume_Å3_per_atom": 16.91, "density_g_per_cm3": 5.73, "formation_energy_eV_per_atom": -0.178, "band_gap_eV": 0.0, "magnetic_order": "none"}, "structure": {"cell": {"a": 5.349, "b": 18.118, "c": 5.321, "beta": 100.31}, "sites": [["W", "2a", 0, 0, 0], ["W", "4b", 0.1568, 0.3627, 0.656], ["Al", "2a", 0.4844, 0, 0.8381], ["Al", "2a", 0.8401, 0, 0.4818], ["Al", "4b", 0.1762, 0.1182, 0.7792], ["Al", "4b", 0.3207, 0.2396, 0.4003], ["Al", "4b", 0.2958, 0.3797, 0.1796], ["Al", "4b", 0.3219, 0.0771, 0.3093], ["Al", "4b", 0.4628, 0.2511, 0.9137]], "relaxed_in": "vdW-DF2", "starting_structure": "a calculated one from the Materials Project", "before_relaxation": {"space_group": "Cm", "cell": {"a": 5.238, "b": 17.684, "c": 5.199, "beta": 99.7}, "sites": [["W", "2a", 0, 0, 0], ["W", "4b", 0.1607, 0.3634, 0.6632], ["Al", "2a", 0.486, 0, 0.8409], ["Al", "2a", 0.8436, 0, 0.4792], ["Al", "4b", 0.1753, 0.1183, 0.7773], ["Al", "4b", 0.2987, 0.2342, 0.4128], ["Al", "4b", 0.3148, 0.3754, 0.1868], ["Al", "4b", 0.3345, 0.077, 0.3039], ["Al", "4b", 0.4672, 0.2497, 0.9216]]}}, "notes_on_the_results": {"notes": ["Relaxed WAl₄: space group Cm, 15 atoms in the primitive cell, 16.91 Å³ per atom, 5.73 g/cm³", "Neighbours: W1 has 10 Al at 2.57 to 2.87 Å and 2 W at 3.42 Å. W2 has 11 Al at 2.57 to 2.89 Å and 1 W at 3.42 Å. Al1 and Al2 have 9 Al at 2.69 to 3.21 Å and 4 W at 2.74 to 2.89 Å. Al3 and Al5 have 8 Al at 2.69 to 3.20 Å and 3 W at 2.69 to 2.79 Å. Al4 has 8 Al at 2.70 to 3.17 Å and 2 W at 2.76 and 2.83 Å. Al6 has 2 W at 2.57 Å and 10 Al at 2.79 to 3.21 Å [distorted icosahedron]. Al7 has 9 Al at 2.67 to 3.14 Å and 2 W at 2.78 and 2.80 Å.", "Formation energy: −0.178 eV per atom, from bcc W (space group Im-3m) and fcc Al (space group Fm-3m).", "Magnetism: no moments survive from a start with parallel spins.", "Band gap (vdW-DF2): none, so it is a metal. The density of states at the Fermi level, averaged over about 0.1 eV, is 0.39 per eV per atom."]}, "run_times": {"this_calculation": ["VASP, vdW-DF2 single point, 2 runs (15 atoms): 41 s (24 k-points, spin-polarised, light settings) and 1.9 min (224 k-points) on 32 vCPUs.", "The learned potential PET-OMat, finite-difference Hessian to precondition DFT's relaxation (15 atoms): 11 s on 4 vCPUs (AMD EPYC).", "VASP, vdW-DF2 relaxation (15 atoms, 108 k-points, 5 steps): 4.1 min on 32 vCPUs (AMD EPYC).", "VASP, vdW-DF2 single point with band energies (15 atoms, 216 k-points, bands at 161 k-points): 4.8 min on 32 vCPUs (Intel Xeon).", "Together these used 6.2 vCPU-hours."]}}